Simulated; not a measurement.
{"formula": "NaPbLaCl6", "space_group": "P-31c", "property": "Bader charges", "method": {"name": "r²SCAN+rVV10, with Bader's analysis of the density", "program": "our DFT code", "known_error": "In our tests on over 100 crystals, our DFT code's and VASP's mean charges of an element differed by 0.01 e in the median, and by about 0.3 e at most, in perchlorates, where our DFT code's match a calculation with all the electrons."}, "notes": ["A Bader charge is not an oxidation state: in a salt it's usually smaller, and in an alloy it also counts how the atoms share the space.", "Our own script averages the atoms' charges, and gives any maximum of the density on a bond between two like atoms of a non-metal or metalloid to those atoms.", "The values leave out spin–orbit coupling.", "The remaining notes are on the crystal's structure and ground state.", "Without spin–orbit coupling, the gap in r²SCAN+rVV10 of a halide of Tl or Pb is typically about 10% too narrow.", "With spin–orbit coupling a gap in r²SCAN+rVV10 is usually too narrow, so it needn't be nearer the real one than the gap without."], "structure": {"cell": {"a": 7.078, "c": 12.326}, "sites": [["Na", "2c", "1/3", "2/3", 0.25], ["Pb", "2b", 0, 0, 0], ["La", "2d", "2/3", "1/3", 0.25], ["Cl", "12i", -0.0034, 0.3427, 0.6263]], "relaxed_in": "r²SCAN+rVV10", "starting_structure": "a calculated one from the Alexandria database"}, "values": {"mean_charges_e": {"Na": 0.88, "Pb": 1.38, "La": 2.13, "Cl": -0.73}, "mean_basin_volumes_Å3": {"Na": 8.9, "Pb": 24.5, "La": 20.9, "Cl": 35.0}}, "ground_state": {"method": "r²SCAN+rVV10", "program": "our DFT code", "energy_above_hull_meV_per_atom": 94, "magnetic_order": "none"}, "notes_on_the_results": {"notes": ["The remaining notes are on the crystal's structure and ground state.", "The crystal lies 94 meV per atom above another structure of this formula, one from our own calculations in space group P3."]}, "run_times": {"this_property": ["Our DFT code, r²SCAN+rVV10 single point with Bader charges (18 atoms, 75 k-points): 44 s on 4 vCPUs (Intel Xeon)."]}}